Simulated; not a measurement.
{"title": "On fluorinated bixbyite In₂O₃(111), with 3.4 F per nm², one In atom takes 2 NMe₃", "sort": "ligand addition", "process": "A model of a step in thermal atomic layer etching. Materials and reagents are varied systematically, so this pair needn't be a known or workable etch.", "surface": "fluorinated bixbyite In₂O₃(111), with 3.4 F per nm². The reacting atom is one of the top In atoms, chosen for its bonds to F. It starts with 3 O and 3 F as neighbours, of which no F is terminal.", "notation": "Each energy is that of its equation's right side less the left, so it's negative where energy is released. What isn't in square brackets is a gas. NMe₃ is trimethylamine.", "series": [{"series": "On fluorides and fluorinated surfaces, a metal atom takes 2 NMe₃", "what_changes": "the surface", "here": "fluorinated bixbyite In₂O₃(111), with 3.4 F per nm²"}, {"series": "On fluorinated bixbyite In₂O₃(111), with 3.4 F per nm², one In atom takes 2 of a neutral base", "what_changes": "the ligand", "here": "NMe₃"}, {"series": "On fluorinated bixbyite In₂O₃(111), with 3.4 F per nm², one In atom takes one NMe₃ after another", "what_changes": "their number", "here": 2}], "method": {"slab": "The slab was cut from the bulk crystal, with 3 trilayers, of which the lowest is held. Some of the top layer's O were each exchanged for two F, at places that were sought with the learned potential PET-MAD and ranked in r²SCAN+rVV10. Its back has the same ending, which is held too. For this record DFT relaxed all but the 43 held atoms of the slab's 126 (In₄₈O₆₆F₁₂), in a periodic cell of 14.32 by 14.32 Å at 120° (1.78 nm²) that is 27.5 Å high.", "dft": "Plane-wave PAW DFT in our DFT code, with a cutoff of 570 eV (around which the plane waves fade out), a 2×2 mesh of k-points shifted from Γ by 0.5 and 0.5 of a step, Gaussian smearing of 0.02 eV and a dipole correction. Each gas is one molecule in a box, at the same cutoff. Structures were converged on r²SCAN+rVV10's own forces, to 0.03 eV/Å unless a doubt says otherwise, by our optimiser, in which a learned potential only chooses the next point. Each energy is then a single point with a search for lower electronic states, magnetic ones included. The values in HSE06-D3(BJ), rev-vdW-DF2, RPBE and ωB97M-V are such single points on r²SCAN+rVV10's structures, and not those methods' own minima or saddles. RPBE has no dispersion term, so can put a state that dispersion binds, as it does a large adsorbed molecule, far too high.", "search": "Each changed surface was searched with the potential PET-MAD-S 1.6, learned from r²SCAN without spin, with D3(BJ) added, in 144 to 576 relaxations from random starts, short hot dynamics, ligands placed anew and hops of anions. Only forms in which every ligand is whole and bonded to the reacting atom, and no other metal atom has moved by over 1.6 Å, were counted. Those counts include a deeper search, from new starts and with more moves of anions, for the surface without its In atom and 3 F. The vacancy was also searched without the limit on moves, which gained 0.1 eV at most. Molecules' shapes and spins were searched with the learned potential OrbMol-v2. DFT relaxed the lowest one or few of each, and its own lowest is given. A lower form may exist."}, "known_errors": ["This sort of step hasn't been checked against measurements on surfaces.", "A search with twice the effort and another seed led DFT to a form of one of the changed surfaces over 0.1 eV lower in 11 of 46 repeated cases (by up to 1.33 eV). Those repeats were made without any deeper search. On halides, slabs with 1.5 to 2.1 times the atoms changed 12 cases' energies by 0.076 eV on average (2.1% of their mean size), and by at most 0.22. VASP, on the same structures and where it found the same total moments, changed 26 cases' energies by 0.035 eV on average (1.3% of their mean size), and by at most 0.18. A finer k-mesh changed 24 cases' energies by 0.007 eV on average (0.2% of their mean size), and by at most 0.08.", "With two or more ligands on the atom, one search alone can miss a far lower form. ", "Molecules and crystals passed our check of the changes between like cases, against measured or tabulated enthalpies, which include the vibrations that these energies lack. r²SCAN+rVV10's mean errors, with their shares of the enthalpies' mean size, were 0.17 eV (5%) for 19 sublimations of halides, 0.10 eV (9%) for 13 gaseous dimers and adducts, 0.31 eV (33%) for 9 gas reactions that each exchange two to four F for Cl (half of it from InF₃ alone) and 0.33 eV (35%) for 4 reactions that form gaseous acetylacetonates. In the first two groups its values mostly lie above the enthalpies. On r²SCAN+rVV10's structures the four shares were 4, 8, 50 and 52% in HSE06-D3(BJ); 11, 10, 39 and 46% in rev-vdW-DF2; 43, 42, 41 and 53% in RPBE; 4, 5, 35 and 24% in ωB97M-V.", "Energies are electronic ones, extrapolated to no smearing, with no zero-point, thermal or entropy terms and no spin–orbit coupling. They hold for this slab and coverage, and the slab's size wasn't varied for this case.", "These are differences between minima. No barrier was calculated, nor any decomposition of the ligands, and each gas is the one written molecule, though some would condense or form larger ones."], "values": [{"quantity": "energy for the atom to leave as its plain halide", "definition": "[the starting surface] → [the surface without its In atom and 3 F] + InF₃", "eV": {"r²SCAN+rVV10": 6.65, "HSE06-D3(BJ)": 6.17, "rev-vdW-DF2": 5.54, "RPBE": 3.88, "ωB97M-V": 6.68}, "agreement": "The 4 methods with dispersion agree on the sign, and span 1.14 eV, or 17% of r²SCAN+rVV10's value. RPBE, without dispersion, has the same sign as r²SCAN+rVV10."}, {"quantity": "energy of the whole removal from this site", "definition": "[the starting surface] + 2 NMe₃ → [the surface without its In atom and 3 F] + InF₃(NMe₃)₂", "eV": {"r²SCAN+rVV10": 3.42, "HSE06-D3(BJ)": 3.25, "rev-vdW-DF2": 2.71, "RPBE": 1.98, "ωB97M-V": 3.55}, "agreement": "The 4 methods with dispersion agree on the sign, and span 0.84 eV, or 25% of r²SCAN+rVV10's value. RPBE, without dispersion, has the same sign as r²SCAN+rVV10."}], "notes": ["In 144 relaxations, from the site as it was prepared, the potential found no minimum for the In atom with 2 NMe₃ on it, or for a state on the way to it. Most often a ligand was no longer bonded to the reacting atom. So the values that need it aren't given.", "In the search for the surface with 1 NMe₃ on its In atom, the learned potential met a form 0.35 eV below its own lowest, in which a ligand was no longer bonded to the reacting atom, and which DFT didn't calculate. That form was passed over, so the state may be metastable."], "states": {"about": "All of these are r²SCAN+rVV10's, unless a key names another method. An atom's number is its place in the cell, and a bonded neighbour is any atom within about 1.3 times the sum of the covalent radii. A slab's gap and edges are those of the whole thin slab at its k-points, surface states and underside included, so they aren't the material's own. Those points omit Γ, so they can overstate even the slab's gap, and serve only to compare states. Where a molecule has no bound empty level, its LUMO is a state of its box. The dipole is the whole cell's, and is positive where its positive end is on top. Numbers differ from state to state. Positions are those of the reacting atom, its ligands and their bonded neighbours, or of the atoms around a vacancy, with the vacuum along +z.", "each": [{"state": "the starting surface", "formula": "In₄₈O₆₆F₁₂", "bonded_neighbours_Å": {"In102": "O85 2.11, O86 2.11, O84 2.11, F122 2.22, F123 2.22, F121 2.22"}, "bonds_that_tie_it_to_the_surface_Å": {"In102": [2.11, 2.11, 2.11, 2.22, 2.22, 2.22]}, "bader_charges_e": {"In102": 2.03}, "gap_eV": {"r²SCAN+rVV10": 1.99, "HSE06-D3(BJ)": 2.96}, "band_edges_from_the_vacuum_eV": {"r²SCAN+rVV10": {"highest_filled": -7.25, "lowest_empty": -5.26}, "HSE06-D3(BJ)": {"highest_filled": -7.94, "lowest_empty": -4.98}}, "dipole_e_Å": 0.04, "positions_Å": "O84 15.99 0.97 12.30; O85 14.33 -1.93 12.30; O86 12.65 0.96 12.30; In102 14.32 0.00 13.16; F121 14.38 1.89 14.32; F122 12.66 -0.89 14.32; F123 15.92 -0.99 14.32"}, {"state": "the surface with 1 NMe₃ on its In atom", "formula": "In₄₈C₃H₉NO₆₆F₁₂", "other_starts_relaxed_by_dft_lie_higher_by_eV": [0.0, 0.41], "bonded_neighbours_Å": {"In102": "O84 2.16, O85 2.16, O86 2.16, F121 2.33, F123 2.33, F122 2.33, N127 2.48"}, "bonds_that_tie_it_to_the_surface_Å": {"In102": [2.16, 2.16, 2.16, 2.33, 2.33, 2.33]}, "ligands'_bonds_to_metal_atoms_Å": ["NMe₃: N127–In102 2.48"], "rise_from_its_starting_place_Å": 0.34, "bader_charges_e": {"In102": 1.98, "N127": -1.03, "sum over the ligands": 0.17}, "gap_eV": {"r²SCAN+rVV10": 2.0, "HSE06-D3(BJ)": 2.96}, "dipole_e_Å": 0.72}, {"state": "NMe₃", "formula": "C₃H₉N", "bader_charges_e": {"N1": -1.03}}, {"state": "the surface without its In atom and 3 F", "formula": "In₄₇O₆₆F₉", "other_starts_relaxed_by_dft_lie_higher_by_eV": [0.38, 0.4, 0.47], "bonded_neighbours_Å": {"O86": "In110 2.06, In61 2.08, In100 2.13", "O85": "In109 2.06, In59 2.08, In101 2.13", "O84": "In108 2.06, In60 2.08, In99 2.13", "F120": "In110 2.12, In101 2.21", "F121": "In109 2.12, In99 2.21", "In110": "O86 2.06, O92 2.15, O89 2.15, O117 2.16, F120 2.12", "In109": "O85 2.06, O91 2.15, O88 2.15, O119 2.16, F121 2.12", "In108": "O84 2.06, O90 2.15, O87 2.15, O118 2.16, F122 2.12"}, "gap_eV": {"r²SCAN+rVV10": 1.71, "HSE06-D3(BJ)": 2.71}, "dipole_e_Å": 0.43, "positions_Å": "O84 16.06 0.93 12.23; O85 14.26 -1.97 12.23; O86 12.65 1.04 12.23; In108 16.14 2.71 13.27; In109 15.75 -2.93 13.27; In110 11.07 0.22 13.27; F120 12.13 -1.15 14.48; F121 16.41 -1.32 14.48"}, {"state": "InF₃(NMe₃)₂", "formula": "InC₆H₁₈N₂F₃", "bonded_neighbours_Å": {"In1": "F2 2.00, F3 2.00, F4 2.00, N18 2.28, N5 2.28"}, "bader_charges_e": {"In1": 2.0, "F2": -0.77, "F3": -0.77, "F4": -0.77, "N5": -1.08, "N18": -1.08}, "homo_lumo_gap_eV": {"r²SCAN+rVV10": 5.61, "HSE06-D3(BJ)": 6.57}, "positions_Å": "In1 8.58 9.36 9.69; F2 7.56 7.91 8.76; F3 7.70 10.44 11.13; F4 10.47 9.74 9.17; N5 7.85 10.86 8.13; C6 8.42 12.18 8.46; C7 6.38 10.90 8.17; C8 8.32 10.42 6.81; H9 8.08 12.47 9.46; H10 8.09 12.93 7.73; H11 9.50 12.11 8.45; H12 6.00 11.61 7.43; H13 6.00 9.90 7.95; H14 6.07 11.20 9.17; H15 9.41 10.36 6.82; H16 7.92 9.43 6.60; H17 8.00 11.12 6.03; N18 9.30 7.87 11.25; C19 10.16 8.58 12.21; C20 10.06 6.81 10.56; C21 8.12 7.30 11.92; H22 11.00 9.02 11.67; H23 10.53 7.89 12.98; H24 9.58 9.37 12.68; H25 10.43 6.07 11.28; H26 10.91 7.27 10.04; H27 9.41 6.33 9.83; H28 8.43 6.57 12.68; H29 7.49 6.81 11.18; H30 7.56 8.11 12.39"}, {"state": "InF₃", "formula": "InF₃", "bonded_neighbours_Å": {"In1": "F4 1.92, F3 1.92, F2 1.92"}, "bader_charges_e": {"In1": 2.05, "F4": -0.68}}]}, "run_times": ["r²SCAN+rVV10 relaxation in our DFT code, with the learned potential PET-MAD choosing the steps, 12 runs (122 to 139 atoms): 87 to 196 s each on 16 vCPUs (AMD EPYC).", "r²SCAN+rVV10 single point in our DFT code, with a search for lower electronic states, 12 runs (122 to 139 atoms): 194 to 568 s each on 16 vCPUs (AMD EPYC, Intel Xeon).", "search for low forms with the learned potential PET-MAD and D3(BJ), 6 runs (122 to 139 atoms): 1,072 to 3,901 s each on 16 vCPUs (AMD EPYC, Intel Xeon).", "search for low forms with the learned potential PET-MAD and D3(BJ) (126 atoms): 1,986 s on 32 vCPUs (AMD EPYC).", "rev-vdW-DF2 single point in our DFT code, with a search for lower electronic states, 4 runs (122 to 139 atoms): 163 to 435 s each on 16 vCPUs (AMD EPYC, AMD EPYC 9755).", "RPBE single point in our DFT code, with a search for lower electronic states, 4 runs (122 to 139 atoms): 143 to 319 s each on 16 vCPUs (AMD EPYC, AMD EPYC 9755).", "HSE06-D3(BJ) single point in our DFT code, with a search for lower electronic states, 2 runs (122 to 126 atoms): 30 to 31 s each on one H200.", "ωB97M-V single point in our DFT code, with a search for lower electronic states, 2 runs (122 to 126 atoms): 99 to 112 s each on one H200.", "HSE06-D3(BJ) single point in our DFT code, with a search for lower electronic states, 2 runs (122 to 139 atoms): 34 to 41 s each on one H100.", "ωB97M-V single point in our DFT code, with a search for lower electronic states, 2 runs (122 to 139 atoms): 114 to 120 s each on one H100.", "search for a molecule's low forms with the learned potential OrbMol-v2, 3 runs (4 to 30 atoms): 15 to 67 s each on 8 vCPUs (AMD EPYC, Intel Xeon).", "r²SCAN+rVV10 relaxation of a molecule in our DFT code, with the learned potential OrbMol-v2 choosing the steps, 3 runs (4 to 30 atoms): 20 to 40 s each on 16 vCPUs (AMD EPYC).", "r²SCAN+rVV10 single point of a molecule in our DFT code, with a search for lower electronic states, 2 runs (4 to 13 atoms): 34 to 40 s each on 8 vCPUs (AMD EPYC).", "rev-vdW-DF2 single point of a molecule in our DFT code, with a search for lower electronic states, 2 runs (4 to 13 atoms): 21 to 22 s each on 8 vCPUs (AMD EPYC).", "RPBE single point of a molecule in our DFT code, with a search for lower electronic states, 2 runs (4 to 13 atoms): 11 s each on 8 vCPUs (AMD EPYC).", "HSE06-D3(BJ) single point of a molecule in our DFT code, with a search for lower electronic states, 2 runs (4 to 13 atoms): 23 to 30 s each on 8 vCPUs (AMD EPYC).", "ωB97M-V single point of a molecule in our DFT code, with a search for lower electronic states, 2 runs (4 to 13 atoms): 58 to 89 s each on 8 vCPUs (AMD EPYC).", "r²SCAN+rVV10 single point of a molecule in our DFT code, with a search for lower electronic states (30 atoms): 192 s on 16 vCPUs (Intel Xeon).", "rev-vdW-DF2 single point of a molecule in our DFT code, with a search for lower electronic states (30 atoms): 29 s on 16 vCPUs (AMD EPYC).", "RPBE single point of a molecule in our DFT code, with a search for lower electronic states (30 atoms): 35 s on 16 vCPUs (AMD EPYC 9755).", "HSE06-D3(BJ) single point of a molecule in our DFT code, with a search for lower electronic states (30 atoms): 11 s on one H100.", "ωB97M-V single point of a molecule in our DFT code, with a search for lower electronic states (30 atoms): 23 s on one H100."]}